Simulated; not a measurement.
{"material": "P4/mbm Nb₃Si₂(100) on P6₃/mmc V₂GaC(0001)", "family": "joints between two conductors", "design": {"substrate": "V2GaC", "film": "Nb3Si2", "fit": 1}, "method": "One abrupt interface between two stoichiometric slabs in vacuum, at 0 K, with the film strained to the substrate. Indices are on the axes of each space group's standard setting. Each crystal was relaxed beforehand in r²SCAN+rVV10 in VASP. The learned potential PET-MAD ranked its faces and endings, and with D3 chose the arrangement, and but for magnetic metals and some other magnets set the film's thinning and inner displacements and each slab's far face, which DFT holds as they are. r²SCAN+rVV10 in our DFT code (PAW, 480 eV, dipole correction) relaxed up to 6 Å on each side of the interface, and the same atoms of each slab alone, for up to three pairs of endings. The values are those of the pair with the highest work of separation less the cost of its two cuts, which is the potential's less what the bare slabs gain in DFT.", "check_against_measurements": {"summary": "The works were compared with published values for 30 pairs. The 6 pairs of solid elements, whose values rest on estimated surface energies, were 0.27 J/m² off (root mean square), but the 24 of a metal on a carbide, nitride or boride, mostly measured as liquid drops and then raised by 28% (the median by which the solid metals' calculated surface energies exceed their liquids' measured surface tensions), were 1.3 J/m² too high on average, and their differences hardly beat predicting none (1.15 against 1.26 J/m²). The work functions of 41 faces, nearly all of elements, were 0.31 eV off, and 0.11 eV too low on average. Works between other compounds, and the distance, are unchecked. About a fifth of the library was added after this comparison: most of its magnets, ordered alloys and semimetals, every crystal of over 24 atoms, and those with Pr, Nd or a noble gas.", "properties": {"work of separation": {"bar": "missed, with an error in a change of 1.18 J/m², against a bar of 0.45 and 1.44 for predicting no change", "least_change_taken_as_resolved": "1.45 J/m²"}, "contact potential": {"bar": "missed, with an error in a change of 0.41 eV, against a bar of 0.30 and 0.82 for predicting no change", "least_change_taken_as_resolved": "0.45 eV"}}}, "warnings": ["Nothing tests how far the two crystals would react in time, or whether this interface could be grown. Other faces, endings or oxygen contents can give very different values."], "substrate": {"formula": "V2GaC", "space_group": "P6_3/mmc", "lattice_lengths_A": [2.912, 2.912, 12.758], "face": "(0001)", "cells_in_the_ending": 1, "outer_planes_before_relaxing": "V, C at 1.1 Å, V at 2.2 Å", "on_the_relaxed_bare_face": "each element's outermost atom lies at a depth of 0.0 Å for V, 1.0 Å for C and 4.3 Å for Ga", "bare_work_function_eV": 4.87}, "film": {"formula": "Nb3Si2", "space_group": "P4/mbm", "lattice_lengths_A": [6.72, 6.72, 3.497], "face": "(100)", "cells_in_the_ending": 1, "outer_planes_before_relaxing": "Nb, NbSi at 1.0 Å, NbSi at 2.4 Å", "on_the_relaxed_bare_face": "each element's outermost atom lies at a depth of 0.0 Å for Nb and 0.5 Å for Si", "note": "The lattice lengths are the unstrained crystal's, and the bare levels the strained film's.", "bare_work_function_eV": 3.44}, "fit": "3 cells of Nb₃Si₂(100) on 10 of V₂GaC(0001), with [01-1] along [5-4-10], in 73.4 Å² and 140 atoms; the film is strained by +4.9% and −0.7% in the plane and −1.2% along its normal", "values": {"work_of_separation_J_per_m2": 4.38, "shortest_distance_across_A": 2.34, "contact_potential_eV": -1.43}, "standard_errors": {"work_of_separation_J_per_m2": 0.07, "contact_potential_eV": 0.48, "shortest_distance_across_A": 0.04}, "definitions": {"work_of_separation_J_per_m2": "The energy to part the interface into two relaxed slabs, with the film still strained.", "shortest_distance_across_A": "The shortest distance between an atom of the substrate and one of the film.", "contact_potential_eV": "The film's work function less the substrate's, on the bare faces that join.", "standard_errors": "Rough allowances for tied endings, a field in a slab, charge in r²SCAN's bands or a semimetal's gap on the k-mesh. They aren't statistical, and leave out the method's own error."}, "search": ["the learned potential PET-MAD, with D3's dispersion, relaxed 96 placings of 6 pairs of endings, and has a work of separation of 5.05 J/m² for this one", "V₂GaC ends, before relaxing and in one cell of its face, in V, C at 1.1 Å, V at 2.2 Å", "Nb₃Si₂ ends, before relaxing and in one cell of its face, in Nb, NbSi at 1.0 Å, NbSi at 2.4 Å"], "other_endings": ["in the same DFT with Nb₃Si₂ ending in NbSi, Nb at 1.2 Å, NbSi at 2.2 Å, which ranks 0.08 J/m² behind: contact potential −0.47 eV and work of separation 4.52 J/m², with a bare work function of 4.41 eV for Nb₃Si₂ and Si–V nearest across (its joined cell's furthest atom, of Nb, moved 0.37 Å)", "in the same DFT with Nb₃Si₂ ending in NbSi, NbSi at 1.5 Å, Nb at 2.5 Å, which ranks 0.27 J/m² behind: contact potential −0.43 eV and work of separation 4.12 J/m², with a bare work function of 4.45 eV for Nb₃Si₂ and Si–V nearest across (its joined cell's furthest atom, of Nb, moved 0.31 Å)", "another pair of endings ties with the first, in this ranking or in the potential's alone, so its values could have come first"], "bonding": "shortest distance across 2.34 Å (Nb–V, the film's atom first); contacts within 1.17 times their covalent radii and 0.7 Å of both atoms' shortest: Nb–V 21.8 per nm² at 2.34–3.26 Å, Si–V 10.9 per nm² at 2.53–3.07 Å", "structure": {"cell_A": [[-1.456, 7.566, 0.0], [-8.736, -5.044, 0.0], [0.0, 0.0, 38.4]], "symbols": "Ga V C V Ga V C V Ga V C V Ga V C V Ga V C V Ga V C V Ga V C V Ga V C V Ga V C V Ga V C V Ga V C V Ga V C V Ga V C V Ga V C V Ga V C V Ga V C V Ga V C V Ga V C V Ga V C V Ga V C V Si Nb Nb Si Nb Si Nb Nb Si Nb Si Nb Nb Si Nb Si Nb Nb Si Nb Si Nb Nb Si Nb Si Nb Nb Si Nb Si Nb Nb Si Nb Si Nb Nb Si Nb Si Nb Nb Si Nb Si Nb Nb Si Nb Si Nb Nb Si Nb Si Nb Nb Si Nb", "substrate_atoms": 80, "positions_from_the_learned_potential_A": [[-7.28, -0.84, 6.88], [-5.82, -1.68, 8.96], [-7.28, -2.52, 10.06], [-7.28, -0.84, 11.17], [-5.82, -1.68, 13.28], [-7.28, -0.88, 15.38], [-7.31, -2.54, 16.6], [-5.78, -1.66, 17.54], [-8.74, 1.69, 6.88], [-7.28, 0.84, 8.96], [-8.74, 0.0, 10.06], [-8.74, 1.68, 11.17], [-7.31, 0.81, 13.26], [-8.77, 1.7, 15.37], [-8.75, 0.08, 16.42], [-7.25, 0.77, 17.6], [-4.37, -0.84, 6.88], [-2.91, -1.68, 8.96], [-4.37, -2.52, 10.06], [-4.37, -0.84, 11.17], [-2.9, -1.65, 13.26], [-4.33, -0.85, 15.39], [-5.8, 5.02, 16.46], [-4.3, 5.89, 17.62], [-5.82, 1.69, 6.88], [-4.37, 0.84, 8.96], [-5.83, 0.0, 10.06], [-5.83, 1.68, 11.17], [-4.36, 0.81, 13.25], [-5.84, 1.62, 15.29], [-5.8, -0.0, 16.43], [-4.4, 0.87, 17.61], [-5.82, -3.36, 6.88], [-5.82, 3.37, 8.96], [-7.28, 2.52, 10.06], [-5.83, -3.36, 11.17], [-5.85, 3.37, 13.26], [-5.86, -3.35, 15.39], [-7.29, 2.46, 16.39], [-5.81, 3.21, 17.38], [-2.91, 1.69, 6.88], [-1.46, 0.84, 8.96], [-2.91, 0.0, 10.06], [-2.91, 1.68, 11.17], [-1.43, 0.84, 13.27], [-2.89, 1.61, 15.35], [-2.9, 0.02, 16.56], [-1.43, 0.9, 17.77], [-4.37, 4.21, 6.88], [-2.91, 3.37, 8.96], [-4.37, 2.52, 10.06], [-4.37, 4.21, 11.17], [-2.91, 3.35, 13.25], [-4.38, 4.23, 15.31], [-4.37, 2.45, 16.32], [-2.97, 3.39, 17.33], [-8.74, -3.36, 6.88], [-7.28, -4.2, 8.96], [-0.0, 0.0, 10.06], [-8.74, -3.36, 11.17], [-7.29, -4.19, 13.27], [-8.7, -3.37, 15.44], [-8.72, -5.01, 16.55], [-8.62, 3.24, 17.66], [-1.46, 4.21, 6.88], [-8.74, -1.68, 8.96], [-1.46, 2.52, 10.06], [-1.46, 4.21, 11.17], [-8.72, -1.7, 13.27], [-1.46, 4.26, 15.3], [-1.47, 2.51, 16.38], [-8.89, -1.54, 17.46], [-1.46, -0.84, 6.88], [-1.46, 5.89, 8.96], [-2.91, 5.05, 10.06], [-1.46, -0.84, 11.17], [-1.47, 5.92, 13.26], [-1.44, -0.77, 15.42], [-2.9, 5.1, 16.4], [-1.48, 5.93, 17.68], [-3.49, -0.5, 31.52], [-4.7, 1.69, 30.95], [-5.58, -1.4, 30.13], [-2.55, 2.88, 29.94], [-3.25, 0.35, 28.99], [-3.97, -2.17, 28.21], [-4.3, 3.02, 27.82], [-5.28, -0.39, 26.85], [-2.99, 1.2, 26.54], [-5.68, 4.55, 25.71], [-3.51, -0.51, 24.87], [-4.63, 1.9, 24.54], [-5.6, -1.46, 23.57], [-2.55, 2.85, 23.24], [-3.25, 0.35, 22.37], [-3.93, -2.13, 21.65], [-4.32, 2.97, 21.28], [-5.26, -0.35, 20.24], [-3.06, 1.1, 19.78], [-5.8, 4.63, 19.33], [-6.89, 0.34, 31.52], [-8.1, 2.53, 30.95], [-8.98, -0.56, 30.13], [-5.95, 3.72, 29.94], [-6.65, 1.19, 28.99], [-7.37, -1.33, 28.21], [-7.7, 3.86, 27.82], [-8.67, 0.45, 26.85], [-6.39, 2.05, 26.54], [-7.62, -2.17, 25.71], [-6.91, 0.33, 24.87], [-8.03, 2.75, 24.54], [-8.99, -0.63, 23.57], [-5.95, 3.69, 23.23], [-6.64, 1.21, 22.32], [-7.34, -1.28, 21.62], [-7.76, 3.77, 21.26], [-8.63, 0.5, 20.18], [-6.41, 2.01, 19.62], [-7.62, -2.31, 19.33], [-1.55, 6.23, 31.52], [-1.3, 0.85, 30.95], [-3.64, 5.32, 30.13], [-7.89, -3.0, 29.94], [-10.05, 2.03, 28.99], [-2.03, 4.55, 28.21], [-0.91, 2.18, 27.82], [-3.33, 6.34, 26.85], [-8.33, -4.68, 26.54], [-2.28, 3.71, 25.71], [-1.57, 6.22, 24.87], [-1.23, 1.06, 24.54], [-3.65, 5.25, 23.59], [-7.88, -3.03, 23.24], [-10.04, 2.02, 22.37], [-1.99, 4.59, 21.65], [-0.93, 2.05, 21.27], [-3.27, 6.36, 20.28], [-8.43, -4.82, 19.75], [-2.14, 3.58, 19.38]], "relaxed_positions_A": [[-7.28, -0.84, 6.88], [-5.82, -1.68, 8.96], [-7.28, -2.52, 10.06], [-7.28, -0.84, 11.17], [-5.8, -1.66, 13.26], [-7.28, -0.83, 15.34], [-7.29, -2.51, 16.46], [-5.79, -1.67, 17.5], [-8.74, 1.69, 6.88], [-7.28, 0.84, 8.96], [-8.74, 0.0, 10.06], [-8.74, 1.68, 11.17], [-7.31, 0.84, 13.24], [-8.76, 1.72, 15.36], [-8.75, 0.08, 16.43], [-7.24, 0.79, 17.6], [-4.37, -0.84, 6.88], [-2.91, -1.68, 8.96], [-4.37, -2.52, 10.06], [-4.37, -0.84, 11.17], [-2.89, -1.65, 13.26], [-4.34, -0.82, 15.37], [-5.8, 5.03, 16.4], [-4.31, 5.85, 17.56], [-5.82, 1.69, 6.88], [-4.37, 0.84, 8.96], [-5.83, 0.0, 10.06], [-5.83, 1.68, 11.17], [-4.35, 0.83, 13.24], [-5.84, 1.64, 15.3], [-5.81, 0.02, 16.44], [-4.39, 0.84, 17.62], [-5.82, -3.36, 6.88], [-5.82, 3.37, 8.96], [-7.28, 2.52, 10.06], [-5.83, -3.36, 11.17], [-5.82, 3.37, 13.24], [-5.83, -3.36, 15.33], [-7.29, 2.48, 16.41], [-5.81, 3.28, 17.4], [-2.91, 1.69, 6.88], [-1.46, 0.84, 8.96], [-2.91, 0.0, 10.06], [-2.91, 1.68, 11.17], [-1.43, 0.83, 13.26], [-2.89, 1.63, 15.34], [-2.89, 0.02, 16.56], [-1.41, 0.92, 17.74], [-4.37, 4.21, 6.88], [-2.91, 3.37, 8.96], [-4.37, 2.52, 10.06], [-4.37, 4.21, 11.17], [-2.9, 3.35, 13.25], [-4.36, 4.22, 15.3], [-4.37, 2.46, 16.36], [-2.96, 3.34, 17.43], [-8.74, -3.36, 6.88], [-7.28, -4.2, 8.96], [-0.0, 0.0, 10.06], [-8.74, -3.36, 11.17], [-7.29, -4.19, 13.25], [-8.74, -3.36, 15.37], [-8.73, -5.01, 16.54], [-8.66, 3.36, 17.6], [-1.46, 4.21, 6.88], [-8.74, -1.68, 8.96], [-1.46, 2.52, 10.06], [-1.46, 4.21, 11.17], [-8.73, -1.68, 13.25], [-1.46, 4.25, 15.31], [-1.47, 2.51, 16.41], [-8.83, -1.57, 17.44], [-1.46, -0.84, 6.88], [-1.46, 5.89, 8.96], [-2.91, 5.05, 10.06], [-1.46, -0.84, 11.17], [-1.47, 5.91, 13.26], [-1.44, -0.79, 15.41], [-2.89, 5.06, 16.43], [-1.47, 5.93, 17.66], [-3.42, -0.36, 31.61], [-4.63, 1.84, 31.04], [-5.51, -1.26, 30.22], [-2.48, 3.03, 30.02], [-3.18, 0.49, 29.08], [-3.9, -2.03, 28.29], [-4.23, 3.16, 27.9], [-5.21, -0.24, 26.94], [-2.92, 1.35, 26.63], [-5.61, 4.7, 25.79], [-3.44, -0.36, 24.95], [-4.56, 2.05, 24.62], [-5.53, -1.34, 23.67], [-2.49, 2.98, 23.3], [-3.19, 0.5, 22.4], [-3.87, -1.97, 21.7], [-4.23, 3.18, 21.31], [-5.22, -0.21, 20.32], [-2.99, 1.36, 19.74], [-5.78, 4.77, 19.35], [-6.82, 0.49, 31.61], [-8.03, 2.68, 31.04], [-8.91, -0.42, 30.22], [-5.87, 3.87, 30.02], [-6.58, 1.33, 29.08], [-7.3, -1.19, 28.29], [-7.63, 4.0, 27.9], [-8.6, 0.6, 26.94], [-6.32, 2.19, 26.63], [-7.55, -2.03, 25.79], [-6.84, 0.48, 24.95], [-7.96, 2.89, 24.62], [-8.93, -0.5, 23.67], [-5.87, 3.82, 23.3], [-6.56, 1.36, 22.38], [-7.28, -1.15, 21.7], [-7.66, 3.94, 21.33], [-8.57, 0.62, 20.31], [-6.33, 2.11, 19.64], [-7.54, -2.21, 19.37], [-1.48, 6.37, 31.61], [-1.23, 1.0, 31.04], [-3.57, 5.47, 30.22], [-7.82, -2.86, 30.02], [-9.98, 2.17, 29.08], [-1.96, 4.7, 28.29], [-0.84, 2.32, 27.9], [-3.26, 6.48, 26.94], [-8.26, -4.54, 26.63], [-2.21, 3.86, 25.79], [-1.5, 6.36, 24.95], [-1.16, 1.21, 24.62], [-3.6, 5.38, 23.68], [-7.81, -2.9, 23.32], [-9.97, 2.19, 22.43], [-1.97, 4.76, 21.74], [-0.86, 2.2, 21.36], [-3.26, 6.51, 20.31], [-8.38, -4.7, 19.78], [-1.84, 3.88, 19.41]], "largest_force_eV_per_A": 0.046}, "run_times": ["structure search with the learned potential PET-MAD and D3 (140 atoms): 313 s on 16 vCPUs (AMD EPYC).", "r²SCAN+rVV10 relaxation of a slab in our DFT code, 7 runs (60 to 140 atoms): 50 to 427 s each on 16 vCPUs (AMD EPYC).", "r²SCAN+rVV10 single point of a slab in our DFT code, 3 runs (140 atoms): 147 to 210 s each on 60 vCPUs (AMD EPYC).", "r²SCAN+rVV10 single point of a slab in our DFT code, 4 runs (60 to 80 atoms): 50 to 128 s each on 16 vCPUs (AMD EPYC, Intel Xeon)."]}